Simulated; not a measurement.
{"formula": "Na2PbRhF8", "space_group": "P2/m", "property": "relaxed structure and formation energy", "method": {"name": "r²SCAN", "program": "dft", "known_error": "On oxides and halides in our tests, it missed measured formation enthalpies by 0.07 eV per atom and volumes by 1% on average. Its competing phases and elements may have used any of our builds. Put on one zero, their energies agreed within 0.13 meV per atom in nine of ten, but about one magnetic run in fifty ended in another state."}, "notes": ["DFT took every step of the relaxation. No distortion of lower symmetry was looked for, except any that an order of spins or orbitals brings, so the crystal may be unstable against one.", "The values with spin–orbit coupling rest on a further run, with no atom moved and the spins started along c. All the others leave it out. In our tests on four compounds of Pb, formation energies lay 0.12 eV per atom below measured enthalpies on average without the coupling, and 0.03 below with it.", "The hull is built from a list of measured and predicted phases of these elements, in the same method. Most of those were relaxed by a learned potential and then loosely by DFT, which in a few left the potential's cell as it was.", "In our tests the cohesive energies of 22 transition metals missed by 0.4 eV per atom on average, and a compound carries its elements' errors in proportion.", "Without spin–orbit coupling, which lowers free atoms of Tl, Pb, Bi and Po, the cohesive energy is too high.", "A label such as Na1 counts that element's sites, in the structure's order.", "The formation energy is relative to bcc Na, fcc Pb, fcc Rh and F₂ molecules.", "Our list of phases has no other structure of this formula, so none was compared.", "The magnetic orders were compared without spin–orbit coupling, which is strong on Rh, and can change which is lowest.", "r²SCAN can choose the wrong magnetic order, or give one to a crystal that really has none."], "caution": "Some of these results are doubtful; see the notes after them.", "values": {"formation_energy_eV_per_atom": -2.386, "energy_above_hull_meV_per_atom": 39, "cohesive_energy_eV_per_atom": 3.84, "band_gap_eV": 0.21, "gap_is_direct": false, "least_direct_gap_eV": 0.28, "density_g_per_cm3": 4.72, "volume_Å3_per_atom": 14.89, "magnetic_order": "ferromagnetic", "kind_of_order_is_decided_in_this_method": false, "net_moment_μB_per_formula_unit": 1.0, "formation_energy_with_spin_orbit_eV_per_atom": -2.359, "band_gap_with_spin_orbit_eV": 0.2, "dimensions_of_bonding": 3, "is_polar": false, "nearest_neighbours_Å": {"Rh–F": 1.89, "Pb–F": 2.23, "Na–F": 2.3}, "neighbours": {"Na1 and Na2": "6 F at 2.30 to 2.40 Å", "Pb": "7 F at 2.23 to 2.79 Å", "Rh": "6 F at 1.89 to 1.93 Å [RhF₆ octahedron, angles 86 to 95°]", "F1": "1 Pb at 2.23 Å and 2 Na at 2.31 Å", "F2": "2 Pb at 2.26 and 2.62 Å and 2 Na at 2.30 Å", "F3 and F4": "1 Rh at 1.89 to 1.91 Å and 2 Na at 2.34 to 2.40 Å", "F5 and F6": "1 Rh at 1.92 to 1.93 Å, 1 Na at 2.31 to 2.34 Å and 1 Pb at 2.52 to 2.79 Å"}, "shortest_distances_of_other_pairs_Å": {"Na–Na": 3.56, "Pb–Rh": 3.71, "Na–Pb": 3.74, "Na–Rh": 3.85}, "lowest_mixture_of_other_formulas": [{"formula": "Na2RhF6", "space_group": "P4_2/mnm", "share_of_atoms": 0.341, "formation_energy_eV_per_atom": -2.378, "structure_is_by_analogy": true}, {"formula": "Pb2RhF7", "space_group": "P2_1/c", "share_of_atoms": 0.303, "formation_energy_eV_per_atom": -2.298, "structure_is_from": "the Materials Project"}, {"formula": "Na2PbF6", "space_group": "P4_2/mnm", "share_of_atoms": 0.204, "formation_energy_eV_per_atom": -2.577, "structure_is_by_analogy": true}, {"formula": "Na3RhF6", "space_group": "P2_1/c", "share_of_atoms": 0.151, "formation_energy_eV_per_atom": -2.582, "structure_is_by_analogy": true}], "energy_above_that_mixture_meV_per_atom": 39}, "structure": {"cell": {"a": 5.133, "b": 7.378, "c": 9.451, "beta": 93.28}, "sites": [["Na", "2i", 0, 0.2415, 0], ["Na", "2k", 0, 0.259, 0.5], ["Pb", "2m", 0.4924, 0, 0.2834], ["Rh", "2n", 0.4998, 0.5, 0.7575], ["F", "2m", 0.1272, 0, 0.143], ["F", "2m", 0.2415, 0, 0.4717], ["F", "2n", 0.2079, 0.5, 0.1116], ["F", "2n", 0.211, 0.5, 0.6208], ["F", "4o", 0.3347, 0.3109, 0.3467], ["F", "4o", 0.3375, 0.3071, 0.8573]], "relaxed_in": "r²SCAN", "before_relaxation": {"source": "a calculated one from the Alexandria database", "space_group": "P2/m", "cell": {"a": 4.784, "b": 7.226, "c": 5.413, "beta": 91.12}, "sites": [["Na", "2i", 0, 0.2595, 0], ["Pb", "1g", 0.5, 0, 0.5], ["Rh", "1h", 0.5, 0.5, 0.5], ["F", "2m", 0.1447, 0, 0.2108], ["F", "2n", 0.2124, 0.5, 0.2368], ["F", "4o", 0.3174, 0.2979, 0.6818]]}}, "notes_on_the_results": {"notes": ["The crystal's relaxation began in space group P2/m with 12 atoms in the primitive cell, and didn't keep that symmetry.", "Through its 6 F, Na1 shares edges with 2 Na, and corners with 4 Pb and 4 Rh. Through its 6 F, Na2 shares edges with 2 Na and 2 Pb, and corners with 2 Pb and 4 Rh. Through its 7 F, Pb shares edges with 2 Na, 1 Pb and 2 Rh, and corners with 6 Na. Through its 6 F, Rh shares edges with 2 Pb, and corners with 8 Na.", "Started from a learned potential's guess instead, DFT relaxes the crystal into another form, which isn't clearly lower.", "The magnetic order is undecided, since the lowest states are too close to rank with confidence.", "The gap depends on the order: in r²SCAN and on the same k-points, another state, with opposed spins and no net moment, has a gap that is 0.12 eV wider.", "The band gap is indirect, from the zone-boundary point k = (0.5, 0, −0.5) to the zone-boundary point k = (0, 0.5, 0). Both edges of the gap belong to the minority spin. The least direct gap within one spin lies at a point near k = (0.44, 0, 0.21). Here k is in the reciprocal axes of the conventional cell.", "Spin–orbit coupling changes the gap by at most a third, and on average narrows the direct gaps by under a third of the least one, so the bands are taken not to be inverted by it.", "Without a U, the gap in r²SCAN of a compound with moments on an open d shell can be several times too narrow."]}, "run_times": {"relaxation_and_ground_state": ["The learned potential PET-MAD, first guess at the structure, which DFT may not use (12 atoms): 13 s on 4 vCPUs (AMD EPYC).", "r²SCAN single point, 19 runs: from 10 s (12 atoms, 96 k-points, light settings) to 44 s (12 atoms, 120 k-points, spin-polarised, light settings) on 4 vCPUs (Intel Xeon), summing to 7.9 min.", "r²SCAN single point, 30 runs (spin-polarised): from 5 s (24 atoms, 48 k-points, light settings) to 93 s (48 atoms, 128 k-points) on 16 vCPUs, summing to 11 min.", "r²SCAN relaxation, 16 runs: from 19 s (12 atoms, 80 k-points, spin-polarised, 5 steps) to 4.6 min (48 atoms, 63 k-points, spin-polarised, 14 steps) on 16 vCPUs, summing to 21 min.", "r²SCAN single point with band energies, 4 runs (24 atoms, spin-polarised): from 30 s (120 k-points, bands at 10 k-points) to 2.0 min (120 k-points, bands at 40 k-points) on 16 vCPUs, summing to 3.6 min.", "r²SCAN+SOC single point with band energies, 2 runs (24 atoms, 40 k-points): 33 s (with a search for the band edges over many further k-points) and 76 s (bands at 16 k-points) on 16 vCPUs.", "Together these used 11 vCPU-hours."]}}